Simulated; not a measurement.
{"formula": "Cs2CaZn2S4", "space_group": "C2/m", "property": "orbital make-up of the electronic states", "method": {"name": "r²SCAN+rVV10, with Löwdin's projections of the states", "program": "our DFT code", "known_error": "In our tests on 61 crystals, our DFT code and VASP agreed within 0.05 eV on a centre and 1 point on a share nine times in ten, but another choice of orbitals often changes a share by 10 to 60% of itself, and typically moves a centre by 0.1 eV, or by 0.3 for an early metal's d and 0.7 for a metal's p."}, "notes": ["Our DFT code projects the states on free atoms' orbitals, made orthogonal by Löwdin's method, and our own script averages over energy, so counts and shares are approximate.", "A shell's centre is the mean energy of the middle 80% of its filled states, over all its element's atoms, and its marks are the means around their 10% and 90% points. Its count includes its share of the bonds, so a formally empty shell has one too.", "In our tests against measurement (in arXiv:1505.05245 and arXiv:2007.11150), r²SCAN put the d states of Zn and Cd 1.6 to 3.2 eV too high.", "Energies are from the valence-band top, and states are counted down to −17 eV. A shell may have gaps between its marks, so its centre is a mean and needn't be a level. Weight in a distant band can pull a mark far out, and the centre too.", "The shares of the highest filled and the lowest empty state are means over any states that are degenerate with them. Those within 0.3 eV can differ, since a flatter band nearby can outweigh that state.", "The empty d shell of Ca is projected on for the shares, and not for the counts.", "The empty d shell of Cs isn't projected on, so the other atoms' shares take in part of that weight.", "The d shell of Ca is wide enough to take in part of the neighbours' states, so its weight in the filled states can be too high.", "These states are calculated without spin–orbit coupling, which would split Cs 5p.", "The remaining notes are on the crystal's structure and ground state.", "The gap in r²SCAN+rVV10 is typically 20 to 30% too narrow, by our tests."], "caution": "Some of these results are doubtful; see the notes after them.", "structure": {"cell": {"a": 15.333, "b": 4.016, "c": 8.021, "beta": 108.25}, "sites": [["Cs", "4i", 0.1313, 0, 0.5404], ["Ca", "2a", 0, 0, 0], ["Zn", "4i", 0.3293, 0, 0.0283], ["S", "4i", 0.2027, 0, 0.1483], ["S", "4i", 0.4734, 0, 0.2227]], "relaxed_in": "r²SCAN+rVV10", "starting_structure": "a calculated one from the Alexandria database"}, "values": {"filled_shells": {"Cs 5p": {"electrons_per_atom": 6.0, "centre_eV": -8.03, "lower_mark_eV": -8.5, "upper_mark_eV": -7.6}, "Zn 3d": {"electrons_per_atom": 10.0, "centre_eV": -6.14, "lower_mark_eV": -6.4, "upper_mark_eV": -5.6}, "S 3p": {"electrons_per_atom": 5.3, "centre_eV": -1.69, "lower_mark_eV": -4.3, "upper_mark_eV": -0.5}}, "shares_within_0.3_eV_of_the_valence_band_top_percent": {"S 3p": 94, "Zn 3d": 2, "Ca 3d": 1, "the rest": 3}, "shares_within_0.3_eV_of_the_conduction_band_bottom_percent": {"S 3p": 10, "Ca 3d": 9, "the rest": 81}, "shares_of_the_highest_filled_state_percent": {"S 3p": 95, "Zn 3d": 2, "the rest": 2}, "shares_of_the_lowest_empty_state_percent": {"S 3p": 5, "Ca 3d": 5, "the rest": 89}}, "ground_state": {"method": "r²SCAN+rVV10", "program": "our DFT code", "energy_above_hull_meV_per_atom": 9, "magnetic_order": "none"}, "notes_on_the_results": {"notes": ["The highest energy at which Cs 5p holds most of the states is −7.47 eV, and the next band begins 1.05 eV above that.", "The rest of the states lies in shells that aren't named, such as most elements' outer s, or in no orbital, as between the atoms. At the conduction-band bottom it is so large that the named shells are a poor description. Most metals' empty p shells aren't projected on, so their neighbours' counts and shares take in part of that weight."]}, "run_times": {"this_property": ["Our DFT code, r²SCAN+rVV10 single point with density of states, 2 runs (9 atoms, 196 k-points, 1,568-point k-mesh for the density of states): 42 to 68 s each on 16 vCPUs (Intel Xeon).", "Of these, the runs added for the analysis of the shells (methods run: r²SCAN+rVV10) used 18 vCPU-minutes.", "Of these, the runs added for the analysis of the band edges (methods run: r²SCAN+rVV10) used 11 vCPU-minutes.", "A calculation may also rest on runs that weren't added for it."]}}